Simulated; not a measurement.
{"material": "A free film of monoclinic (P2₁/c) HfO2 with (001) faces, 4 layers of cations thick, at its crystal's own lattice, bare", "series": ["A free film of monoclinic (P2₁/c) HfO2 with (001) faces, at its crystal's own lattice, bare. What changes is the thickness.", "A free film of a compound in the phase monoclinic (P2₁/c) with (001) faces, 4 layers of cations thick, at its crystal's own lattice, bare. What changes is the compound.", "A free film of monoclinic (P2₁/c) HfO2 with (001) faces, 4 layers of cations thick, bare. What changes is the strain.", "A free film of monoclinic (P2₁/c) HfO2 with (001) faces, 4 layers of cations thick, at its crystal's own lattice, with both faces ended alike. What changes is the ending.", "A free film of HfO2 with faces that come from the fluorite cube's {100}, 4 layers of cations thick, at its crystal's own lattice, bare. What changes is the phase and its face."], "method": "Plane-wave PAW DFT in VASP 6.6.1, with static nuclei and a 600 eV cutoff, on a neutral periodic film of Hf8O16 with 14 Å of vacuum and a dipole correction. It was cut from the crystal's r²SCAN+rVV10 structure (indexed on a cell of 5.087, 5.183 and 5.249 Å at 90.0°, 99.3° and 90.0°), with a face of 5.087 × 5.183 Å at 90.0°. Energies are on a 2×2 k-mesh that is shifted off Γ. Levels are on a 2×2 one with Γ, which can miss a band's edge, and so are HSE06's energies, as differences from r²SCAN+rVV10's. One-shot HSE06 is HSE06's energy and levels on r²SCAN+rVV10's orbitals, without self-consistency. There is no vibrational energy, substrate or electrode. The learned potential PET-MAD, with an electrostatic term of ours, relaxed 162 arrangements of a face on 1 cut between the layers of cations, with the inside held, and then 10 whole films. It also relaxed 3 starts made from the forms that like films take at another thickness or strain, in a smaller cell or in a like compound. With steps from PET-MAD, r²SCAN+rVV10 relaxed 1 structure. No larger cell was searched, and no other phase unless this film or a like one fell into it. Every atom was free, with no symmetry. The other functionals' values are single points on that structure and on its crystal's. By our own marks, a film keeps its phase if at most a twentieth of its middle layers' bonds break, as few are new, and as vectors they lie within 0.42 Å of the crystal's on average. A bond that moves by over 1.2 Å counts as broken.", "known_errors": ["r²SCAN+rVV10's bare surface energies, as means over Wulff shapes, against 17 measured on oxides, nearly all by calorimetry on powders: 28% off on average (our mark is 25%), and 7 are too large in size; the changes between them are 79% off (mark 50%), and 37 of 49 go the right way. This missed our marks. The measurements disagree too: monoclinic ZrO2 has 3.45 J/m² by its heat of solution (Radha et al., 2009), and 1.93 by that of adsorbing water (Drazin and Castro, 2015).", "r²SCAN+rVV10's shifts of the outer atoms, against 18 from diffraction on TiO2, Al2O3, MgO and ZnO: 64% off on average (our mark is 40%), and 12 are too large in size; 16 of 18 have the right sign. This missed our marks.", "The crystals' ionisation energies in HSE06, one-shot or self-consistent, against 9 from photoemission on oxides and GaN: 7% off on average (our mark is 10%), and 3 are too large in size; the changes between them are 71% off (mark 50%), and 24 of 27 go the right way. This missed our marks.", "A search with twice the effort, from another seed, found a lower form, by over 0.02 J/m², in 0 of 40 bare films that keep their phase. The largest gain was 0.00 J/m², or 0% of their mean surface energy.", "The records give the forms so found, but a film with no such start may have missed as much.", "In PBEsol, Quantum ESPRESSO's energies for each area differ from VASP's by 1.1% on average, in 82 of our bare films.", "On average over the 348 of our bare HfO2 films that had both, one-shot HSE06 differs from self-consistent HSE06 by 0.3% in the energy for each area, +0.05 eV (+0.6%) in the ionisation energy and +0.13 eV (+2.5%) in the gap.", "Another code, our DFT code, with its own PAW files, puts the polar, antipolar and tetragonal crystals' r²SCAN+rVV10 energies over the monoclinic's within 2.1 meV per cation of VASP's, and within 3.5%."], "thickness_at_the_crystal's_density_nm": 1.04, "r²SCAN+rVV10_phase": "Of the 42 bonds that its middle has as cut, it has broken 0, and it has made 0 new. As vectors they lie 0.25 Å from the crystal's. The coordination there is 6.1. So it keeps its phase.", "energies": {"about": "The film's energy over that of its crystal, for the area of its two faces, so it's their mean.", "surface_energy_J_per_m2": {"r²SCAN+rVV10": 2.001, "r²SCAN": 1.741, "PBEsol": 1.676, "LDA": 1.964, "one-shot HSE06": 1.591, "HSE06": 1.587, "spread_as_percent_of_the_main_value": 21}, "the_compound's_usual_phase": "monoclinic (P2₁/c)", "the_film's_energy_over_that_phase's_crystal_meV_per_cation": {"r²SCAN+rVV10": 823.3, "r²SCAN": 716.2, "PBEsol": 689.4, "LDA": 808.1, "one-shot HSE06": 654.4, "HSE06": 652.7}}, "r²SCAN+rVV10_stress": {"about": "The film's stress beyond its crystal's, as the mean of its two faces. It's positive where a face would shrink, and x is along the cell's first axis.", "surface_stress_N_per_m": {"xx": 2.99, "yy": 4.17, "xy": 5.77}}, "levels_eV": {"the_top's_vacuum_over_the_bottom's": {"r²SCAN+rVV10": 0.0, "r²SCAN": 0.0, "PBEsol": 0.0, "LDA": 0.0, "HSE06": 0.0}, "about_the_edges": "Against the vacuum beside each face. The film's own edges are its last filled and first empty levels, wherever in the film they lie. The crystal's edges are those of the bulk, placed by the mean potential at the middle layers' cations, so they leave out surface states and confinement.", "the_film's_own_edges": {"r²SCAN+rVV10": {"top": {"ionisation_energy": 7.41, "electron_affinity": 3.21}, "bottom": {"ionisation_energy": 7.41, "electron_affinity": 3.21}, "gap": 4.19}, "one-shot HSE06": {"top": {"ionisation_energy": 8.18, "electron_affinity": 2.77}, "bottom": {"ionisation_energy": 8.18, "electron_affinity": 2.77}, "gap": 5.4}, "HSE06": {"top": {"ionisation_energy": 8.12, "electron_affinity": 2.85}, "bottom": {"ionisation_energy": 8.12, "electron_affinity": 2.85}, "gap": 5.27}}, "the_crystal's_edges": {"r²SCAN+rVV10": {"top": {"ionisation_energy": 7.8, "electron_affinity": 3.25}, "bottom": {"ionisation_energy": 7.8, "electron_affinity": 3.25}, "gap": 4.55}, "one-shot HSE06": {"top": {"ionisation_energy": 8.54, "electron_affinity": 2.79}, "bottom": {"ionisation_energy": 8.54, "electron_affinity": 2.79}, "gap": 5.76}, "HSE06": {"top": {"ionisation_energy": 8.52, "electron_affinity": 2.87}, "bottom": {"ionisation_energy": 8.52, "electron_affinity": 2.87}, "gap": 5.66}}}, "r²SCAN+rVV10_structure": {"about": "Coordinations are Hoppe's effective ones, with their weighted bond lengths. An anion's charge is Bader's, with its hydrogens'. A face's anions are those down to 1.2 Å under its outer layer of cations.", "space_group_within_0.05_A": "P-1", "its_cut_leaves_two_like_faces": true, "the_crystal": {"coordination": 6.8, "bond_A": 2.125, "bader_charge_e": 2.65, "anions": ["4 O on 3 cations at 2.08 Å, -1.30 e", "4 O on 4 cations at 2.19 Å, -1.35 e"]}, "layers_of_cations_from_the_top": {"coordination": [4.8, 6.1, 6.1, 4.8], "bond_A": [2.05, 2.106, 2.106, 2.05], "bader_charge_e": [2.59, 2.65, 2.65, 2.59]}, "spacings_between_them_A": [2.64, 2.643, 2.64], "their_changes_from_the_crystal's_percent": [1.9, 2.0, 1.9], "each_face's_anions_and_any_foreign_ones_inside": {"top": ["2 O on 2 cations at 2.03 Å, -1.27 e", "1 O on 3 cations at 2.05 Å, -1.28 e", "1 O on 4 cations at 2.24 Å, -1.36 e"], "bottom": ["2 O on 2 cations at 2.03 Å, -1.27 e", "1 O on 3 cations at 2.05 Å, -1.28 e", "1 O on 4 cations at 2.24 Å, -1.36 e"]}, "cell_A": [[5.087, 0.0, 0.0], [0.0, 5.183, 0.0], [0.0, 0.0, 23.9]], "fractional_positions": {"O": "0.5395 0.7115 0.7078; 0.0808 0.2001 0.6963; 0.0282 0.7080 0.6379; 0.6209 0.2518 0.6236; 0.5610 0.7652 0.5995; 0.1626 0.3102 0.5826; 0.0916 0.8073 0.5284; 0.7059 0.2559 0.5098; 0.6286 0.7462 0.4902; 0.2429 0.1948 0.4716; 0.1719 0.6918 0.4174; 0.7734 0.2366 0.4005; 0.7135 0.7500 0.3764; 0.3063 0.2939 0.3621; 0.2537 0.8018 0.3037; 0.7950 0.2905 0.2922", "Hf": "0.7820 0.9559 0.6702; 0.3138 0.4645 0.6613; 0.8492 0.5435 0.5626; 0.4020 0.0463 0.5480; 0.9325 0.9556 0.4520; 0.4853 0.4585 0.4374; 0.0207 0.5374 0.3387; 0.5524 0.0460 0.3298"}}, "run_times": ["a crystal's r²SCAN+rVV10 relaxation in VASP, with steps from PET-MAD, 3 runs (12 to 24 atoms): 415 to 482 s each on 16 vCPUs (AMD EPYC).", "a search of the faces with the learned potential PET-MAD, 2 runs (24 atoms): 117 to 193 s each on 16 vCPUs (AMD EPYC).", "a film's r²SCAN+rVV10 relaxation in VASP, with steps from PET-MAD (24 atoms): 271 s on 16 vCPUs (AMD EPYC).", "relaxations with the learned potential PET-MAD (24 atoms): 28 s on 8 vCPUs (AMD EPYC).", "a film's single points in VASP, in r²SCAN+rVV10, r²SCAN, PBEsol and the LDA, with Bader's charges by critic2 (24 atoms): 304 s on 16 vCPUs (Intel Xeon).", "a film's one-shot HSE06 single point in VASP, after one in r²SCAN+rVV10 (24 atoms): 193 s on 16 vCPUs (Intel Xeon).", "a film's HSE06 single point in VASP, after one in r²SCAN+rVV10 (24 atoms): 703 s on 16 vCPUs (Intel Xeon).", "a crystal's single points in VASP, in r²SCAN+rVV10, r²SCAN, PBEsol and the LDA, with Bader's charges by critic2 (12 atoms): 188 s on 8 vCPUs (AMD EPYC).", "a crystal's one-shot HSE06 single point in VASP, after one in r²SCAN+rVV10, 2 runs (12 atoms): 135 to 137 s each on 8 vCPUs (AMD EPYC).", "a crystal's HSE06 single point in VASP, after one in r²SCAN+rVV10 (12 atoms): 495 s on 16 vCPUs (AMD EPYC).", "a crystal's single points in VASP, in r²SCAN+rVV10, r²SCAN, PBEsol and the LDA, with Bader's charges by critic2 (12 atoms): 176 s on 16 vCPUs (AMD EPYC).", "a crystal's HSE06 single point in VASP, after one in r²SCAN+rVV10 (12 atoms): 583 s on 32 vCPUs (AMD EPYC).", "a crystal's r²SCAN+rVV10 relaxation in VASP, with steps from PET-MAD, 6 runs (12 atoms): 264 to 519 s each on 8 vCPUs (AMD EPYC)."]}